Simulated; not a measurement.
{"formula": "SrLaON", "space_group": "Pmma", "property": "band gap", "method": {"name": "HSE06, without phonons or spin–orbit coupling, but for the values that name the coupling", "program": "dft", "known_error": "In our tests on 150 semiconductors to which it gave 1 to 4 eV, HSE06 missed the measured gap by 0.3 eV on average, and was up to about 1 eV too narrow in ionic ones."}, "values": {"band_gap_eV": 2.09, "gap_type": "direct", "valence_top_at": "Γ", "conduction_bottom_at": "Γ", "least_direct_gap_eV": 2.09, "band_gap_with_spin_orbit_eV": 2.08}, "structure": {"cell": {"a": 5.213, "b": 4.547, "c": 7.022}, "sites": [["Sr", "2e", 0.25, 0, 0.1787], ["La", "2f", 0.25, 0.5, 0.6779], ["O", "2e", 0.25, 0, 0.8217], ["N", "2f", 0.25, 0.5, 0.3483]], "relaxed_in": "r²SCAN", "starting_structure": "a calculated one from the Open Quantum Materials Database"}, "ground_state": {"method": "r²SCAN", "program": "dft", "energy_above_hull_meV_per_atom": 91, "band_gap_eV": 1.49, "magnetic_order": "none"}, "notes_on_the_results": {"notes": ["The gap with spin–orbit coupling is HSE06's, less the 0.01 eV that the coupling takes from the gap in r²SCAN on this structure."]}, "run_times": {"this_property": ["HSE06 single point with band energies (8 atoms, 108 k-points, bands at 2 k-points): 11 s on 16 vCPUs (Intel Xeon).", "r²SCAN+SOC single point with band energies (8 atoms, 72 k-points, with a search for the band edges over many further k-points): 7 s on 16 vCPUs (AMD EPYC).", "Together these used 4.8 vCPU-minutes.", "Of these, the runs added for a study of the band edges with spin–orbit coupling (methods run: r²SCAN+SOC) used 1.9 vCPU-minutes.", "A calculation may also rest on runs that weren't added for it."]}}